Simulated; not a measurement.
{"formula": "SnO", "space_group": "P4/nmm", "property": "Seebeck coefficient against doping and temperature", "of": {"carriers": "holes"}, "method": {"name": "Boltzmann equation at a constant relaxation time, on HSE06's bands with spin–orbit coupling, as our own script fitted them to its levels and r²SCAN's", "program": "The DFT code and BoltzTraP2 26.3.1", "known_error": "In our tests on five undoped semimetals at 300 K, it had the wrong sign in two, and missed the measured coefficients by 8 to 79 μV/K, while it gave another, Fe₂VAl, a false gap of about 1 eV. In our tests on 16 doped crystals with gaps under 1 eV in r²SCAN, it missed 66 measured coefficients by 20 μV/K in the median, and nine in ten by under 70."}, "notes": ["BoltzTraP2 interpolated the bands from 218 k-points that symmetry leaves distinct, and misses further points near the edges by about 1 meV.", "The undoped values hang on the gap, and the coefficient above all on the assumption that electrons and holes have the same relaxation time.", "Each mass is that of one parabolic band with as many holes and the same conductivity or Seebeck coefficient. Those are of the holes alone, and count the undoped crystal's own among them.", "The values without an axis are for grains of all orientations side by side.", "While one sign of carrier conducts, the coefficient depends on how the relaxation time changes with energy, and not on its length. The second set of values has scattering in proportion to the density of states, which in doped crystals missed measurements by more, nearly always falling short, and sometimes had the wrong sign.", "The highest power factor is sought among the dopings of 10¹⁷ to 10²¹ per cm³ that give the coefficient the carriers' own sign, and leave the Fermi level within 0.5 eV of the gap.", "Doping only moves the Fermi level in the static crystal's bands, which is crude at 10²¹ per cm³. Phonon drag and polarons are left out, and whether the crystal can be so doped or so heated isn't calculated."], "caution": "Some of these results are doubtful; see the notes after them.", "values": {"net_doping_per_cm3": [1e+18, 1e+19, 1e+20, 1e+21], "seebeck_coefficient_microvolt_per_K": {"300 K": [464, 367, 172, 32], "600 K": [-160, 114, 233, 63], "900 K": [-133, -78, 215, 89]}, "seebeck_coefficient_with_scattering_by_density_of_states_microvolt_per_K": {"300 K": [104, 349, 164, 28], "600 K": [-272, -180, 205, 54], "900 K": [-204, -198, 83, 77]}, "seebeck_coefficient_by_axis_microvolt_per_K": {"a": {"300 K": [407, 384, 187, 35], "600 K": [-224, 22, 243, 67], "900 K": [-178, -136, 201, 95]}, "c": {"300 K": [510, 354, 160, 28], "600 K": [-4, 245, 222, 56], "900 K": [-18, 52, 232, 81]}}, "conductivity_over_relaxation_time_1e18_per_ohm_m_s": {"300 K": [0.025, 0.22, 2.4, 33], "600 K": [0.52, 0.46, 2.7, 33], "900 K": [2.1, 1.9, 3.2, 34]}, "conductivity_over_relaxation_time_by_axis_1e18_per_ohm_m_s": {"a": {"300 K": [0.017, 0.14, 1.6, 29], "600 K": [0.55, 0.41, 2.0, 29], "900 K": [2.3, 2.0, 2.6, 29]}, "c": {"300 K": [0.041, 0.39, 3.9, 42], "600 K": [0.45, 0.57, 4.0, 42], "900 K": [1.8, 1.7, 4.3, 42]}}, "undoped_seebeck_coefficient_microvolt_per_K": {"300 K": -331, "600 K": -184, "900 K": -138}, "undoped_seebeck_coefficient_with_scattering_by_density_of_states_microvolt_per_K": {"300 K": -480, "600 K": -272, "900 K": -204}, "undoped_seebeck_coefficient_by_axis_microvolt_per_K": {"a": {"300 K": -426, "600 K": -240, "900 K": -181}, "c": {"300 K": -96, "600 K": -41, "900 K": -25}}, "undoped_conductivity_over_relaxation_time_1e18_per_ohm_m_s": {"300 K": 0.017, "600 K": 0.55, "900 K": 2.1}, "undoped_conductivity_over_relaxation_time_by_axis_1e18_per_ohm_m_s": {"a": {"300 K": 0.018, "600 K": 0.59, "900 K": 2.3}, "c": {"300 K": 0.015, "600 K": 0.46, "900 K": 1.8}}, "undoped_carriers_of_each_sign_per_cm3": {"300 K": 1.4e+17, "600 K": 4.3e+18, "900 K": 1.7e+19}, "fermi_level_below_the_valence_band_top_eV": {"300 K": [-0.11, -0.05, 0.03, 0.29], "600 K": [-0.18, -0.13, -0.01, 0.29], "900 K": [-0.2, -0.18, -0.05, 0.29]}, "conductivity_mass_in_electron_masses": {"300 K": [1.3, 1.3, 1.2, 0.85], "600 K": [1.1, 1.1, 1.1, 0.85], "900 K": [1.0, 1.0, 0.99, 0.84]}, "seebeck_mass_in_electron_masses": {"300 K": [1.8, 1.7, 1.6, 1.1], "600 K": [1.5, 1.5, 1.4, 1.1], "900 K": [1.3, 1.3, 1.3, 1.0]}, "highest_power_factor_over_relaxation_time_1e10_W_per_m_K2_s": {"300 K": 7.2, "600 K": 18, "900 K": 30}, "doping_at_that_power_factor_per_cm3": {"300 K": 1e+20, "600 K": 3e+20, "900 K": 5e+20}, "seebeck_coefficient_at_that_power_factor_microvolt_per_K": {"300 K": 144, "600 K": 145, "900 K": 139}, "gap_of_these_bands_eV": 0.27}, "structure": {"origin_choice": 2, "cell": {"a": 3.794, "c": 4.768}, "sites": [["Sn", "2c", 0.25, 0.25, 0.2403], ["O", "2a", 0.75, 0.25, 0]], "relaxed_in": "r²SCAN+rVV10", "starting_structure": "a measured one from the Crystallography Open Database"}, "ground_state": {"method": "r²SCAN+rVV10", "program": "dft", "energy_above_hull_meV_per_atom": 39, "magnetic_order": "none"}, "notes_on_the_results": {"notes": ["The bands are r²SCAN's, corrected by a fit to HSE06's own levels at 68 k-points. Near the edges the fit misses a point that is left out of it by about 1 meV, on average.", "The bands have a gap of 0.27 eV, against a gap of 0.04 eV in r²SCAN with spin–orbit coupling.", "Within 0.3 eV of their top, the valence bands have maxima at Γ (one valley).", "If the real crystal has a gap, even HSE06 may leave it too narrow or closed, since the structure was relaxed without one, which can move the bonds that set it.", "The undoped crystal's own electrons and holes change the coefficient by 10 μV/K or more up to 10¹⁸ per cm³ at 300 K, up to 10¹⁹ at 600 K and up to 10²⁰ at 900 K, and the second set's often at heavier doping and lower temperature too. Those values, of which some even have their sign reversed, hang on the gap, and on giving electrons and holes the same relaxation time.", "The remaining notes are on the crystal's structure and ground state.", "Only estimates put some other structures of this formula higher, so one may still be lower. They rest partly on a stored DFT result in the DFT code's r²SCAN+rVV10, and partly on structures that a learned potential relaxed, and DFT didn't.", "The ground state's bands, in r²SCAN+rVV10, touch or overlap only slightly, and that functional can close a real gap."]}, "run_times": {"this_property": ["r²SCAN single point, 2 runs (4 atoms): 2 s (150 k-points) and 2 s (588 k-points) on 4 vCPUs (AMD EPYC).", "r²SCAN single point with band energies, 2 runs (4 atoms, 320 k-points): 2 s (bands at 6 k-points) and 5 s (bands at 175 k-points) on 4 vCPUs (AMD EPYC).", "r²SCAN+SOC single point with band energies, 6 runs (4 atoms, 256 k-points): from 13 s (bands at 16 k-points) to 57 s (bands at 110 k-points) on 4 vCPUs, summing to 3.0 min.", "Gaussian-process model of a hybrid's correction to the bands, 3 runs: 2 s each on 4 vCPUs (AMD EPYC), summing to 6 s.", "HSE06+SOC single point with band energies, 2 runs (4 atoms, 108 k-points, light settings): 3.0 min (bands at 20 k-points) and 7.8 min (bands at 28 k-points) on 16 vCPUs.", "BoltzTraP2, band interpolation and Boltzmann transport (4 atoms, 3 bands, 218 irreducible k-points): 19 s on 4 vCPUs (AMD EPYC).", "BoltzTraP2, band interpolation and search for valleys (4 atoms, 3 bands, 218 irreducible k-points): 19 s on 4 vCPUs (AMD EPYC).", "Together these used 3.1 vCPU-hours."]}}